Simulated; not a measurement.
{"formula": "Nd2BiN", "space_group": "P4/nmm", "property": "electric field gradients and quadrupole couplings", "method": {"name": "r²SCAN+rVV10", "program": "our DFT code", "known_error": "In our tests on 74 crystals, 83 quadrupole couplings of various elements lay typically 10% from the measured ones, and within 25% four times in five, though small ones can be far off."}, "notes": ["Spin–orbit coupling is left out, which can move the gradients at and beside Bi. In our tests it moved some heavy elements' by next to nothing, and Bi's in Bi₂Se₃ by over half.", "In our tests on five metals of lanthanides with 4f in the core, each relaxed in both codes, our DFT code's and VASP's gradients at atoms other than the lanthanide and Pt differed by up to a quarter, and small ones and their asymmetries by more.", "The remaining notes are on the crystal's structure and ground state.", "Nd is calculated as trivalent, with its 4f electrons held in the core, so their moment and levels are left out. Its PAW file is pslibrary's, regenerated with an added f projector that was set by agreement with VASP.", "The ground state's values with spin–orbit coupling are our DFT code's without it, plus the changes that VASP finds in r²SCAN, since our DFT code can't add it with our PAW files that hold 4f electrons in the core."], "caution": "Some of these results are doubtful; see the notes after them.", "structure": {"origin_choice": 2, "cell": {"a": 4.705, "c": 9.347}, "sites": [["Nd", "2a", 0.75, 0.25, 0], ["Nd", "2c", 0.25, 0.25, 0.3262], ["Bi", "2c", 0.25, 0.25, 0.6942], ["N", "2c", 0.25, 0.25, 0.0826]], "relaxed_in": "r²SCAN+rVV10", "starting_structure": "a calculated one from the Materials Project"}, "values": {"sites": null}, "ground_state": {"method": "r²SCAN+rVV10", "program": "our DFT code", "energy_above_hull_meV_per_atom": 10, "magnetic_order_without_4f_moments": "none"}, "notes_on_the_results": {"notes": ["The gradients are for atoms at rest. Vzz is the tensor's principal value of largest size, in 10²¹ V/m², and η its asymmetry. C_Q is the size of eQVzz/h, for ²⁰⁹Bi, which has spin 9/2 and Q = −422 mb (arXiv:2503.19488). A site's number counts its element's sites in the structure's order. None is given as a value, since a gradient at Bi didn't settle.", "The gradient at Bi didn't settle, since its Vzz of about −0.81 changes by 0.49 on a coarser mesh of k-points.", "Vzz at other sites: Nd1 +21.2, Nd2 −19.1, N −1.42. Vzz at Nd is unsure, since the 4f electrons are frozen as a round shell, which leaves out their own gradient.", "At another element's site that isn't called unsure, a coarser mesh of k-points may change the gradient by up to a quarter, or by 0.04 × 10²¹ V/m² where it is small.", "The remaining notes are on the crystal's structure and ground state.", "The ground state's bands, in r²SCAN+rVV10, touch or overlap only slightly, and that functional can close a real gap."]}, "run_times": {"this_property": ["Our DFT code, r²SCAN+rVV10 single point with electric field gradients, 2 runs (8 atoms, 800 eV cutoff): 18 s (968 k-points) and 27 s (1,960 k-points) on 16 vCPUs (AMD EPYC)."]}}